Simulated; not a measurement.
{"formula": "Ga2SbP", "space_group": "I-42d", "property": "point defect", "of": {"defect": "interstitial Sb"}, "method": {"name": "r²SCAN supercell at one k-point, searched from several starting structures in PBEsol, corrected for its size, and set against HSE06's band edges", "program": "VASP 6.6.1, with our DFT code for the band edges and the permittivity, and pydefect 0.10.1 for the correction"}, "notes": ["Each charge's spin was chosen at a k-point that splits degenerate levels, and in PBEsol unless another came close there, so a higher one may be the true one. Only its likeliest places were calculated, so a lower one may have been missed. Only the nearest neighbours are listed, so longer bonds may be left out.", "The remaining notes are on the crystal's structure and ground state.", "The gap in r²SCAN is typically 20 to 30% too narrow, by our tests.", "With spin–orbit coupling a gap in r²SCAN is usually too narrow, so it needn't be nearer the real one than the gap without."], "caution": "Some of these results are doubtful; see the notes after them.", "structure": {"cell": {"a": 5.795, "c": 11.494}, "sites": [["Ga", "8d", 0.2872, 0.25, 0.125], ["Sb", "4a", 0, 0, 0], ["P", "4b", 0, 0, 0.5]], "relaxed_in": "r²SCAN", "starting_structure": "a calculated one from the Alexandria database"}, "values": {"host_band_gap_eV": 1.6, "stable_charges": [1, -1], "further_charges_may_be_stable": true, "transition_levels": [{"charges": "+1/-1", "above_valence_band_eV": 0.66, "below_conduction_band_eV": 0.94}], "formation_energy_with_fermi_level_at_valence_band_top_eV": {"+1": 3.01, "0": 3.73, "-1": 4.33, "-2": 6.82}, "formation_energy_with_fermi_level_in_mid_gap_eV": 3.53, "growth_for_these_energies": {"favours_the_defect": "most", "chemical_potentials_from_elements_at_0_K_eV": {"Sb": 0.0}, "in_equilibrium_with": ["the phases into which the crystal would decompose, in its place", "elemental Sb"]}, "opposite_growth": {"chemical_potentials_from_elements_at_0_K_eV": {"Sb": -0.47}, "in_equilibrium_with": ["the phases into which the crystal would decompose, in its place", "elemental Ga", "solid GaSb from the Materials Project"], "adds_to_formation_energy_eV": 0.47}}, "ground_state": {"method": "r²SCAN", "program": "our DFT code", "energy_above_hull_meV_per_atom": 37, "magnetic_order": "none"}, "notes_on_the_results": {"notes": ["Charges from +1 to −3 were calculated, in a supercell of 48 atoms whose images lie 10.8 Å apart. There, at one mean-value k-point, away from Γ, VASP relaxed 44 defect structures with PBEsol, and then, with r²SCAN, the best at each charge that the defect held. A relaxation stops, often at its first step in the second functional, once it is predicted to gain under 4 meV more in the first or 8 meV in the second, and that gain is counted. One that runs out of steps may have up to 50 meV left. The size correction (after Kumagai and Oba) uses a static permittivity of 14.0.", "Aligned by the mean electrostatic potential, HSE06's valence-band top lies 0.19 eV below r²SCAN's, and its conduction-band bottom 0.19 eV above r²SCAN's, whose gap is 1.21 eV with the supercell's settings. These values leave out spin–orbit coupling, which narrows the ground state's gap by 0.10 eV. Unless it is said below, a deep level stays put while those edges move, so its depth changes by that edge's shift.", "The level (+1/−1) takes more than one electron at once, but there the charge 0 lies 0.06 eV higher, so near that a negative U isn't shown.", "At a charge of −1, it has 4 Ga at 2.54 to 2.60 Å, and one P atom has moved 3.3 Å away from it. At a charge of +1, it has 4 Ga at 2.58 to 2.63 Å, and one P atom has moved 3.2 Å away from it.", "These energies put the crystal 37 meV per atom above its competing phases of other formulas, so it is taken as level with them, which narrows the chemical potentials' range or fixes them.", "At a charge of +1 the defect can capture an electron from the conduction-band bottom, which frees 0.88 eV. Its luminescence isn't settled, since the runs of the two charges have the added atom or a neighbour in quite different places, which may be other forms, or only other sites of the same kind, so these numbers are only for information. The atoms then move, and give 0.71 eV to phonons, so the emission peaks at 0.16 eV. Of that relaxation, 0.05 eV is the correction for the cell's size, mostly for the ions' polarisation beyond it. The motion and its forces are only those within the cell. By the forces that set off that motion, the phonons' mean energy is 10 meV, and so the Huang–Rhys factor is 71. That makes the band 0.20 eV wide at half its height in the cold, and 0.46 eV at 300 K. The two states' parabolas cross 0.01 eV up, which is the classical barrier to capture without light. Any error in HSE06's gap passes into these energies. This capture is at the level (+1/0), 0.72 eV above the valence-band top and 0.88 eV below the conduction-band bottom. That isn't among the levels above, since the state at a charge of 0 misses being stable by 0.06 eV where it comes nearest. In that state, with one unpaired electron and 48% of the atoms' spin on two P, it has 4 Ga at 2.55 to 2.59 Å, and one P atom has moved 3.3 Å away from it. The atoms' path between the two charges isn't known, so the phonons' energy, the Huang–Rhys factor and the barrier can't be trusted. By these energies so much of what the capture frees goes to phonons that it would hardly give light, so its peak and width are only for information. In our tests in GaN, this method's emission peaks were 0.15 to 0.9 eV too low.", "At charges of +1, −1 and −3, 13 of the structures began with this Sb exchanged with a nearby P. Low-lying results were relaxed at neighbouring charges too. At least one of those runs didn't settle, or rearranged the whole cell, and is left out. The promising ones were relaxed with r²SCAN too, and were to count only where they lay over 0.05 eV below the best other structure. In VASP's runs with r²SCAN, those led to a lower structure than the rest of the search did, by 0.53 eV at +1, 0.28 eV at 0, 0.54 eV at −1 and 0.33 eV at −3. At +1, 0, −1 and −3 this Sb has taken the place of one P, and lies 0.06 to 0.30 Å from that site. So the defect is there really Sb on P's site, with an interstitial P 3.01 to 3.58 Å away. At +1 that P has 1 Ga at 2.26 Å and 2 Sb at 2.50 Å. At 0 that P is bonded to one of the host's P, at 2.11 Å. At −1 that P is bonded to one of the host's P, at 2.13 Å. No barrier between the forms was calculated, so a higher one may persist, with other levels. The distortions that might trap a carrier at −1 were sought only on the Sb and the atoms nearest it, which needn't include the displaced P. Once this Sb has the site of one P, and that atom lies about 4.5 Å away or more, the two are taken as separate defects, and aren't counted here. Those may together cost less.", "Where this defect's charge is −1 or −3, an atom has left its site, or a carrier lies some way off, so the defect has no clear centre. The size correction's point charge is then put at whichever of several places, among the defect's parts, makes the correction largest. One point charge describes so extended a defect only roughly, so those energies and their levels are less sure.", "At a charge of −3 another of the defect's structures may be lower than the one that was picked from the search in PBEsol, so that state's energy may be some tenths of an eV too high."], "on_the_method": {"known_error": "This sort of defect wasn't checked systematically, but donors' levels deeper than 0.1 eV were 0.4 eV from measured ones on average, and anion vacancies' 0.6 eV; formation energies were 0.5 eV off for Schottky and Frenkel pairs, nearly all in halides, and a like calculation of neutral oxygen vacancies was 0.8 eV off."}}, "run_times": {"this_property": ["Our DFT code, r²SCAN single point (8 atoms, 75 k-points): 10 s on 4 vCPUs (Intel Xeon Platinum 8259CL).", "Our DFT code, HSE06 single point with band energies (8 atoms, 75 k-points, bands at 3 k-points): 62 s on 16 vCPUs (Intel Xeon).", "Our DFT code, r²SCAN single point with band energies (8 atoms, 5×5×5 k-mesh, bands at 4 k-points): 13 s on 4 vCPUs (Intel Xeon Platinum 8259CL).", "Our DFT code, r²SCAN DFPT Γ-point phonons, permittivity and Born charges with their ground state (8 atoms, 147 k-points, 9×9×9 k-mesh for the density and further k-points of its own for the field's response): 66 s on 16 vCPUs (AMD EPYC).", "pydefect, finite-size charge corrections, 48 runs: 2 to 4 s each on 4 vCPUs, summing to 2.2 min.", "Its runs, timed or not, include those on the perfect crystal, and any on an element, but not those behind its hull of competing phases."]}}